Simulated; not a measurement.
{"formula": "HfTiAs", "space_group": "Pnma", "property": "relaxed structure and formation energy", "method": {"name": "r²SCAN", "program": "dft", "known_error": "On compounds other than oxides and halides in our tests, it missed measured formation enthalpies by 0.06 eV per atom and volumes by 1.6% on average. Its competing phases and elements may have used any of our builds. Put on one zero, their energies agreed within 0.13 meV per atom in nine of ten, but about one magnetic run in fifty ended in another state."}, "notes": ["A learned potential took the relaxation's first steps, and DFT finished it. No distortion of lower symmetry was looked for, except any that an order of spins or orbitals brings, so the crystal may be unstable against one.", "The values with spin–orbit coupling rest on a further run, with no atom moved and the spins started along c. All the others leave it out.", "The hull is built from a list of measured and predicted phases of these elements, in the same method. Most of those were relaxed by a learned potential and then loosely by DFT, which in a few left the potential's cell as it was.", "In our tests the cohesive energies of 22 transition metals missed by 0.4 eV per atom on average, and a compound carries its elements' errors in proportion.", "The states at the Fermi level are averaged over about 0.1 eV.", "The formation energy is relative to hcp Hf, ω-Ti (lower in r²SCAN than its usual form) and black As (not its usual form)."], "caution": "Some of these results are doubtful; see the notes after them.", "values": {"formation_energy_eV_per_atom": -0.996, "energy_above_hull_meV_per_atom": 0, "cohesive_energy_eV_per_atom": 5.63, "band_gap_eV": 0.0, "states_at_fermi_level_per_eV_per_atom": 0.63, "unenhanced_sommerfeld_coefficient_mJ_per_K2_per_mol_of_atoms": 1.48, "density_g_per_cm3": 9.64, "volume_Å3_per_atom": 17.3, "magnetic_order": "antiferromagnetic", "kind_of_order_is_decided_in_this_method": false, "net_moment_μB_per_formula_unit": 0.0, "formation_energy_with_spin_orbit_eV_per_atom": -0.995, "band_gap_with_spin_orbit_eV": 0.0, "states_at_fermi_level_with_spin_orbit_per_eV_per_atom": 0.62, "dimensions_of_bonding": 3, "is_polar": false, "nearest_neighbours_Å": {"Ti–As": 2.58, "Hf–As": 2.75}, "neighbours": {"Hf": "5 As (2 at 2.75, 2 at 2.78 and 1 at 2.96 Å), 6 Ti at 3.01 to 3.38 Å and 6 Hf (2 at 3.35, 2 at 3.62 and 2 at 3.72 Å)", "Ti": "4 As (2 at 2.58, 1 at 2.65 and 1 at 2.67 Å), 2 Ti at 2.74 Å and 6 Hf at 3.01 to 3.38 Å", "As": "4 Ti (2 at 2.58, 1 at 2.65 and 1 at 2.67 Å) and 5 Hf (2 at 2.75, 2 at 2.78 and 1 at 2.96 Å)"}, "lowest_mixture_of_other_formulas": [{"formula": "Hf2As", "space_group": "Pnnm", "share_of_atoms": 0.5, "formation_energy_eV_per_atom": -0.904, "structure_is_from": "the Materials Project"}, {"formula": "Ti2As", "space_group": "Pnma", "share_of_atoms": 0.5, "formation_energy_eV_per_atom": -0.938, "structure_is_from": "OQMD"}], "energy_above_that_mixture_meV_per_atom": -75}, "structure": {"cell": {"a": 6.87, "b": 3.617, "c": 8.358}, "sites": [["Hf", "4c", 0.0432, 0.25, 0.165], ["Ti", "4c", 0.1324, 0.25, 0.5584], ["As", "4c", 0.2572, 0.25, 0.8579]], "relaxed_in": "r²SCAN", "before_relaxation": {"source": "a calculated one from the Open Quantum Materials Database", "space_group": "Pnma", "cell": {"a": 6.887, "b": 3.626, "c": 8.361}, "sites": [["Hf", "4c", 0.0433, 0.25, 0.1659], ["Ti", "4c", 0.1322, 0.25, 0.5591], ["As", "4c", 0.2572, 0.25, 0.8592]]}}, "notes_on_the_results": {"notes": ["Through its 5 As, Hf shares edges with 6 Hf and 6 Ti, and corners with 8 Hf (Hf–As–Hf 138 to 139°) and 8 Ti. Through its 4 As, Ti shares edges with 6 Hf and 2 Ti, and corners with 8 Hf and 8 Ti (Ti–As–Ti 89 to 135°).", "Another structure of this formula, one built by analogy with a form of ZrTiAs, in space group I4/mmm, lies 7 meV per atom above the crystal.", "The relaxed crystal is itself among the listed phases, one from OQMD.", "The magnetic order is undecided, since the lowest states are too close to rank with confidence. DFT often gives a metal weak moments that the real one lacks, so this one's may not be real."]}, "run_times": {"relaxation_and_ground_state": ["The learned potential PET-MAD, first guess at the structure, which DFT may not use (12 atoms): 14 s on 4 vCPUs (Intel Xeon).", "r²SCAN single point, 2 runs (12 atoms, spin-polarised): 17 s (48 k-points) and 3.3 min (420 k-points) on 4 vCPUs.", "r²SCAN relaxation (12 atoms, 192 k-points, spin-polarised, 6 steps): 24 s on 16 vCPUs (AMD EPYC).", "r²SCAN single point (12 atoms, 216 k-points, light settings): 19 s on 4 vCPUs (AMD EPYC).", "r²SCAN single point, 22 runs: from 11 s (12 atoms, 216 k-points, spin-polarised, light settings) to 2.3 min (24 atoms, 108 k-points, spin-polarised, light settings) on 16 vCPUs (AMD EPYC), summing to 14 min.", "r²SCAN relaxation, 2 runs (4 steps): 26 s (12 atoms, 480 k-points) and 2.2 min (24 atoms, 240 k-points, spin-polarised) on 16 vCPUs (AMD EPYC).", "r²SCAN single point with band energies (24 atoms, 240 k-points, bands at 175 k-points, spin-polarised): 2.6 min on 16 vCPUs (AMD EPYC).", "r²SCAN single point with density of states (24 atoms, 54 k-points, 432-point k-mesh for the density of states, spin-polarised): 70 s on 16 vCPUs (AMD EPYC).", "r²SCAN+SOC single point with density of states (24 atoms, 54 k-points, 432-point k-mesh for the density of states): 5.3 min on 16 vCPUs (AMD EPYC).", "Together these used 7.2 vCPU-hours."]}}